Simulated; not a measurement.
{"formula": "AgGe2O2(AsO4)", "space_group": "C2/c", "property": "spin–orbit splittings at the band edges", "method": {"name": "r²SCAN with spin–orbit coupling", "program": "dft", "known_error": "In our tests on 11 semiconductors with no atom heavier than tellurium, r²SCAN's split-off energies were typically 5% under the measured ones (in Carrier and Wei, arXiv:cond-mat/0403409), while its gaps are usually too narrow, and its spin splittings have had only one test against measurement (Sakano et al., arXiv:1205.3005)."}, "notes": ["The bands, and so the gap, were made self-consistent with spin–orbit coupling, with no atom moved.", "The crystal has an inversion, which with time reversal keeps every level twofold, so no band's spins are split.", "Coordinates of k are in the reciprocal axes of the conventional cell.", "The remaining notes are on the crystal's structure and ground state.", "r²SCAN puts Cu's and Ag's filled d levels too high, so such a compound's gap is typically 0.8 to 1.5 eV too narrow, and can close."], "structure": {"cell": {"a": 10.476, "b": 9.503, "c": 5.582, "beta": 105.83}, "sites": [["Ag", "4e", 0, 0.0803, 0.25], ["Ge", "8f", 0.2265, 0.3995, 0.2216], ["As", "4e", 0, 0.717, 0.25], ["O", "8f", 0.1029, 0.1488, 0.6637], ["O", "8f", 0.1232, 0.2603, 0.103], ["O", "8f", 0.1986, 0.4625, 0.5013]], "relaxed_in": "r²SCAN", "starting_structure": "a calculated one from the Alexandria database"}, "values": {"r²SCAN_gap_without_the_coupling_eV": 2.67, "r²SCAN_gap_with_the_coupling_eV": 2.63, "valence_top_at": "zone-boundary point k = (1, 0, 0)", "conduction_bottom_at": "Γ", "valence_spin_splitting_meV": 0, "valence_spin_splitting_coefficient_α_eV_Å": 0, "conduction_spin_splitting_meV": 0, "conduction_spin_splitting_coefficient_α_eV_Å": 0}, "ground_state": {"method": "r²SCAN", "program": "dft", "energy_above_hull_meV_per_atom": 129, "magnetic_order": "none"}, "notes_on_the_results": {"notes": ["Without the coupling, neither edge is a threefold level that lies clear of the other bands, so no split-off energy is given."]}, "run_times": {"this_property": ["r²SCAN+SOC single point with band energies (20 atoms, 36 k-points, with a search for the band edges over many further k-points): 18 s on 16 vCPUs (AMD EPYC)."]}}